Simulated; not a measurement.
{"formula": "Cu2ZrAl", "space_group": "Fm-3m", "property": "Raman spectrum", "method": {"name": "harmonic modes at Γ, from force constants by perturbation theory in r²SCAN", "program": "The DFT code, with our own scripts for the modes and their symmetries", "known_error": "In our tests on 8 metals, half of 23 measured Raman lines were met within 2.1%, but three were 13 to 15% off."}, "notes": ["The lines' areas aren't calculated.", "The k-points can move a metal's low modes far: in our tests a denser mesh raised one by half in one metal, and made a large imaginary one real in another."], "caution": "Some of these results are doubtful; see the notes after them.", "values": {"lines_allowed_by_symmetry": 1, "strongest_line_cm-1": 136, "strongest_line_percent_of_area": null, "strongest_line_efficiency_1e-9_per_cm_per_sr": null, "total_efficiency_1e-9_per_cm_per_sr": null, "lines": [{"frequency_cm-1": 136, "symmetry": "T2g", "kinetic_energy_and_motion": "Cu 100%"}], "optical_modes_by_where_symmetry_allows_them": {"Raman": "T2g", "infrared": "2T1u"}}, "structure": {"cell": {"a": 6.203}, "sites": [["Cu", "8c", 0.25, 0.25, 0.25], ["Zr", "4a", 0, 0, 0], ["Al", "4b", 0.5, 0.5, 0.5]], "relaxed_in": "r²SCAN", "starting_structure": "a calculated one from the Materials Project"}, "ground_state": {"method": "r²SCAN", "program": "dft", "energy_above_hull_meV_per_atom": 8, "magnetic_order": "none"}, "notes_on_the_results": {"notes": ["In r²SCAN the crystal has no gap, so any laser would be in resonance.", "A separate calculation of its harmonic spectrum, by frozen waves, found no imaginary mode at its own wavevectors."]}, "run_times": {"this_property": ["r²SCAN DFPT Γ-point phonons with their ground state (4 atoms, 15×15×15 k-mesh): 1.7 min on 16 vCPUs (AMD EPYC)."]}}